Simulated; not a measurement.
{"formula": "SrGa2S4", "space_group": "Fddd", "property": "the band gap in LAK, TASK, mTASK or HLE17, semilocal stand-ins for a hybrid", "method": {"name": "a meta-GGA made for gaps, starting from the crystal as relaxed in r²SCAN", "program": "VASP 6.6.1", "settings": {"functional": "HLE17"}, "run_in": "HLE17", "in_general": "Each meta-GGA is self-consistent on the ground state's structure and magnetic order, without spin–orbit coupling. In our tests against measured gaps, mean errors for s–p semiconductors and wide-gap insulators were: TASK +0.1 and −0.5 eV, mTASK +0.4 and +0.5, LAK −0.2 and −2.4, HLE17 −0.3 and −1.7, and r²SCAN −0.6 and −2.5. All were low for oxides with empty d shells, and TASK averaged −0.7 in oxides and fluorides. VASP gives the levels, and our own scripts find the band edges. Any check in GPAW calls Libxc through a wrapper of our own for LAK and HLE17, and makes some of its PAW files afresh.", "caveats": ["HLE17's authors scaled its exchange and correlation empirically, partly to match semiconductors' measured band gaps, and this crystal may have been among those used."]}, "structure": {"origin_choice": 2, "cell": {"a": 12.257, "b": 20.592, "c": 21.041}, "sites": [["Sr", "8a", 0.125, 0.125, 0.125], ["Sr", "8b", 0.125, 0.125, 0.625], ["Sr", "16g", 0.125, 0.125, 0.3733], ["Ga", "32h", 0.0858, 0.3037, 0.2498], ["Ga", "32h", 0.1235, 0.2627, 0.7505], ["S", "32h", 0.0011, 0, 0.9182], ["S", "32h", 0.0012, 0.2503, 0.6685], ["S", "32h", 0.0062, 0.3451, 0.499], ["S", "32h", 0.0149, 0.0773, 0.751]], "relaxed_in": "r²SCAN", "starting_structure": "a calculated one from the Materials Project"}, "values": {"band_gap_in_HLE17_in_eV": 3.68, "excess_of_the_least_direct_gap_over_the_band_gap_in_HLE17_in_eV": 0.02}, "notes_on_the_results": {"notes": ["Band gap in HLE17, by VASP, on the structure that r²SCAN gave: 3.68 eV, indirect, from a point near k = (0, 0.78, 0) to Γ. At their nearest, the two edges' k-points lie 0.24 Å⁻¹ apart. The least direct gap is 3.70 eV, at a point near k = (0, 0.44, 0). Here k is in the reciprocal axes of the conventional cell.", "Band gap in r²SCAN itself, by our DFT code in the ground state: 3.27 eV, indirect, from a point near k = (0, 0.78, 0) to Γ."]}, "run_times": {"this_calculation": ["VASP, HLE17 ground state and band-edge search (56 atoms, 2×2×2 k-mesh): 3.6 h on 16 vCPUs (Intel Xeon)."]}}